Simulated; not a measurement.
{"formula": "CuNb3O8", "space_group": "P2_1/c", "property": "point defect", "of": {"defect": "Fe on Nb's site", "site": ["Nb", "4e", 0.2478, 0.7494, 0.4242]}, "method": {"name": "r²SCAN supercell at one k-point, searched from several starting structures in PBEsol, relaxed in VASP, given its energies by single points in our DFT code, corrected for its size, and set against HSE06's band edges", "program": "VASP 6.6.1 for the supercells' structures, with our DFT code for their energies, our DFT code for the band edges and the permittivity, and pydefect 0.10.1 for the correction", "known_error": "Twenty-nine levels of Ti to Cu, nearly all in tetrahedral semiconductors, were 0.2 eV from measured ones on average, but both in gaps of over 3.5 eV were 0.8 too high; formation energies were 0.5 eV off for Schottky and Frenkel pairs, nearly all in halides, and a like calculation of neutral oxygen vacancies was 0.8 eV off. All those tests but the oxygen vacancies' had VASP's energies for the supercells, and not our DFT code's. The cells weren't relaxed again in our DFT code, which would usually change the energies only slightly. A capture's relaxation and emission peak are more sensitive to that."}, "notes": ["Where Fe has a partly filled d or f shell, its levels are less sure, since r²SCAN misplaces such a shell.", "Only the nearest neighbours are listed, so longer bonds may be left out.", "The remaining notes are on the crystal's structure and ground state.", "r²SCAN binds monovalent Cu in oxides too weakly against divalent Cu and the metal, by about 0.1 eV for each Cu atom in our test against measurement. So it makes Cu₂O unstable against CuO and Cu, though the real one is stable.", "r²SCAN puts Cu's and Ag's filled d levels too high, so such a compound's gap is typically 0.8 to 1.5 eV too narrow, and can close."], "caution": "Some of these results are doubtful; see the notes after them.", "values": {"host_band_gap_eV": 1.77, "stable_charges": [-1, -2, -3], "further_charges_may_be_stable": true, "transition_levels": [{"charges": "-1/-2", "above_valence_band_eV": null, "below_conduction_band_eV": null}, {"charges": "-2/-3", "above_valence_band_eV": 1.31, "below_conduction_band_eV": 0.47}], "formation_energy_with_fermi_level_at_valence_band_top_eV": {"-1": null, "-2": 1.09, "-3": 2.4}, "formation_energy_with_fermi_level_in_mid_gap_eV": -0.68, "growth_for_these_energies": {"favours_the_defect": "most", "chemical_potentials_from_elements_at_0_K_eV": {"Fe": -1.93, "Nb": -6.26}, "in_equilibrium_with": ["the phases into which the crystal would decompose, in its place", "elemental Cu", "solid CuO from the Materials Project", "solid Nb₂O₅ from the Materials Project", "solid FeNbO₄ from the Materials Project"]}, "unpaired_electrons": {"-2": 5, "-3": 4}, "capture_of_a_carrier": {"charge_before": -3, "captures": "hole", "zero_phonon_line_eV": 1.31, "relaxation_energy_eV": 0.23, "mean_phonon_energy_meV": 69, "huang_rhys_factor": null, "classical_barrier_to_nonradiative_capture_eV": null, "emission_peak_if_radiative_eV": 1.08, "emission_width_at_300_K_eV": 0.32}}, "structure": {"cell": {"a": 7.523, "b": 5.047, "c": 15.314, "beta": 107.35}, "sites": [["Cu", "4e", 0.2409, 0.244, 0.0801], ["Nb", "4e", 0.0164, 0.7448, 0.1645], ["Nb", "4e", 0.2478, 0.7494, 0.4242], ["Nb", "4e", 0.4911, 0.2378, 0.3324], ["O", "4e", 0.0032, 0.0692, 0.0987], ["O", "4e", 0.0849, 0.581, 0.7844], ["O", "4e", 0.1475, 0.0734, 0.4527], ["O", "4e", 0.2349, 0.6025, 0.1549], ["O", "4e", 0.2782, 0.0781, 0.8452], ["O", "4e", 0.3507, 0.6028, 0.5387], ["O", "4e", 0.416, 0.0724, 0.2182], ["O", "4e", 0.4585, 0.5737, 0.8995]], "relaxed_in": "r²SCAN", "starting_structure": "a calculated one from the Materials Project"}, "ground_state": {"method": "r²SCAN", "program": "our DFT code", "energy_above_hull_meV_per_atom": 18, "magnetic_order": "none"}, "notes_on_the_results": {"notes": ["Charges from −1 to −3 were calculated, in a supercell of 96 atoms whose images lie 9.1 Å apart. There, at one mean-value k-point, away from Γ, VASP relaxed 17 defect structures with PBEsol, and then, with r²SCAN, the best at each charge that the defect held. A relaxation stops, often at its first step in the second functional, once it is predicted to gain under 4 meV more in the first or 8 meV in the second, and that gain is counted. One that runs out of steps may have up to 50 meV left. The size correction (after Kumagai and Oba) uses a static permittivity of 28 to 54 by axis. Of three sites it is on the one that is lowest at a charge of −3, by 0.06 and 0.71 eV in PBEsol. Its other charges were started only there, and on another site its levels may differ.", "Aligned by the mean electrostatic potential, HSE06's valence-band top lies 0.70 eV below r²SCAN's, and its conduction-band bottom 0.24 eV above r²SCAN's, whose gap is 0.84 eV with the supercell's settings. Unless it is said below, a deep level stays put while those edges move, so its depth changes by that edge's shift.", "The formation energies and levels are from single points in our DFT code with r²SCAN, at the same k-point, on the structures that VASP relaxed: the perfect cell's and the defect's at charges of −2 and −3. The elements' energies are our DFT code's too, as the chemical potentials are. The structures, the spins, the orbitals that decide which states count, the band masses and the relaxation that follows a capture are VASP's. So are r²SCAN's own gap and band edges above, and the energy by which the perfect crystal traps a carrier, which therefore compares only roughly with the energies here. Any other structure's energy is VASP's, plus the two codes' difference at the nearest of those charges.", "The level (−1/−2) isn't given: a further hole may well be held like the one before it, but this method can't show how deeply. It isn't known whether the defect can turn positive.", "At a charge of −3, with four unpaired electrons and 83% of the atoms' spin on one Fe, it has 6 O at 1.96 to 2.26 Å, where Nb had 6 O at 1.85 to 2.29 Å. At a charge of −2, with five unpaired electrons and 80% of the atoms' spin on one Fe, it has 6 O at 1.93 to 2.25 Å, where Nb had 6 O at 1.85 to 2.29 Å.", "These energies put the crystal 18 meV per atom above its competing phases of other formulas, which is within the functional's error, so it is taken as level with them, which narrows the chemical potentials' range or fixes them.", "At a charge of −3 the defect can capture a hole from the valence-band top, which frees 1.31 eV. The atoms then move, by 1.1 amu^½ Å in mass-weighted distance, and give 0.23 eV to phonons, so the emission peaks at 1.08 eV. Of that relaxation, 0.10 eV is the correction for the cell's size, mostly for the ions' polarisation beyond it. The motion and its forces are only those within the cell. By the forces that set off that motion, the phonons' mean energy is 69 meV. That makes the band 0.30 eV wide at half its height in the cold, and 0.32 eV at 300 K. The classical barrier to capture and the Huang–Rhys factor are too sensitive to the small forces that were left on the initial structure to be given. Any error in HSE06's gap passes into these energies. Stiff modes rule the phonons' mean energy, so a Huang–Rhys factor made from it would be a lower bound. This isn't the light of a transition within Fe's own d or f shells, which wasn't calculated. The hole is taken from its band's edge, though by this method it first traps itself in this crystal, by perhaps 0.16 eV, which would lower the zero-phonon line by as much. In our tests in GaN, this method's emission peaks were 0.15 to 0.9 eV too low.", "These further numbers aren't settled. A state at a charge of −1 isn't counted, since some of the charge is in a band. If it is counted, then by r²SCAN's own states, at −1, −2 and −3, (−1/−2) lies 1.07 eV inside the valence band. A carrier in a wide orbital is counted from its band edge there, and moves with it from r²SCAN to HSE06. The energy of so spread a hole depends on the cell. At its one k-point, the perfect crystal's highest filled level lies 0.02 eV below the valence-band top.", "Whether a charge more positive than −1 is stable isn't known, since that turns on an energy that this method can't give.", "These numbers aren't settled, and are only for information. With the Fermi level at the valence-band top, the formation energy came out at 0.92 eV or less at a charge of 0 and 0.97 eV or less at −1. A bound isn't a run's energy, but that of the next charge with a weakly bound carrier added.", "O₂ is taken as no richer than at 1000 K and 1 bar, and all else is at 0 K. With the Fermi level less than 1.23 eV below the conduction-band bottom its energy is below zero, so it would form until it had pushed the Fermi level back."]}, "run_times": {"this_property": ["Our DFT code, r²SCAN single point (48 atoms, 18 k-points): 26 s on 4 vCPUs (AMD EPYC).", "Our DFT code, HSE06 single point with band energies (48 atoms, 32 k-points, bands at 2 k-points): 9.2 min on 32 vCPUs (AMD EPYC).", "Our DFT code, r²SCAN single point with band energies (48 atoms, 36 k-points, bands at 4 k-points): 18 s on 16 vCPUs (AMD EPYC).", "Our DFT code, r²SCAN DFPT Γ-point phonons, permittivity and Born charges with their ground state (48 atoms, 48 k-points, further k-points of its own for the field's response): 11 min on 16 vCPUs (AMD EPYC).", "pydefect, finite-size charge corrections, 23 runs: 2 to 3 s each on 4 vCPUs, summing to 54 s.", "Our DFT code, r²SCAN single point, 3 runs (96 atoms, 1 k-point): from 50 s to 5.4 min (spin-polarised, charged cell) on 4 vCPUs (Intel Xeon), summing to 7.5 min.", "Its runs, timed or not, include those on the perfect crystal, and any on an element, but not those behind its hull of competing phases."]}}